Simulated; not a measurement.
{"material": "I4₁/amd HfSiO₄(101) on phosphorene", "what": "A dielectric film's permittivity, and the inverse capacitance of its ideal interface, calculated in r²SCAN+rVV10", "check_against_measurements": "The interface capacitance from this method failed its check against measurements, so it is only an ideal, abrupt interface's and shouldn't be taken for a real device's. On six measured capacitors it did worse than guessing, being about 60 m²/F too low for two of amorphous Al₂O₃, for which sapphire stood in, and from 7 too low to 9 too high for the others. The permittivities were far better than guessing, but also missed the bars that were set beforehand: the static one through a few crystals with soft modes, and the electronic one narrowly.", "cell": {"method": "Both lattices are from r²SCAN+rVV10 in VASP, and the channel is strained to fit the film. This is the pair's smallest fit, whose faces needn't be those that would grow. The learned potential PET-MAD, with D3's dispersion, relaxed 32 placings and chose the endings and how the two lie, on a thicker channel that was then cut to one layer. r²SCAN+rVV10 in our DFT code then relaxed the stack to 0.01 eV/Å, within any symmetry that it nearly had, and with the channel's furthest plane of atoms held where that potential left it. The DFT runs have no spin. It wasn't searched for unstable modes, and nothing tests whether the two would react.", "film": {"bulk_lattice_lengths_A": [6.557, 6.557, 5.963], "atoms": 60, "thickness_between_outer_atoms_A": 20.5, "plane_at_the_interface_before_relaxing": "2 O and 1 Hf"}, "channel": {"bulk_lattice_lengths_A": [3.287, 10.659, 4.484], "atoms": 8, "thickness_between_outer_atoms_A": 2.2, "plane_at_the_interface_before_relaxing": "4 P", "strain_in_the_plane": "−0.3% and −1.2%"}, "shortest_distance_across": "2.87 Å, from the channel's P to the film's Hf"}, "warnings": ["The film meets the channel with a bare cut of its crystal, whose atoms lack neighbours. A real, passivated face may lie further off, and each Å of vacuum adds 11.3 m²/F."], "definitions": "The permittivity is along the film's normal. For a film of thickness t, 1/C per area is t/(ε ε₀) plus this one interface's inverse capacitance, and a capacitor's other interface adds its own. t counts from where the film would begin if all its atoms had the density of its middle, and each Å by which that plane is moved into the film adds 11.29/ε m²/F. A negative value only means that the film acts thinner than t. The added oxide thickness is the same quantity in Å of SiO₂. The channel's quantum capacitance is left out, and is a further term in series, which can be far larger. Here t counts from 1.74 Å above the channel's highest atom. Our DFT code's own output counts t from the input's dielectric_boundary, midway between the two sides, so it prints another value.", "with_relaxed_ions": {"method": "r²SCAN+rVV10, on 5×5 k-points with 0.026 eV of Fermi–Dirac smearing. A charged sheet over the film draws in 3×10¹² electrons per cm², and the values come from a straight line through the potential's change in the film. The ions relax in its field, at 0 K, with the film free along its normal and in shear but clamped in its plane. Constant forces cancel those that the first relaxation left.", "program": "Our DFT code (PAW, 500 eV)", "known_error": "The permittivity was a median of 4% from measurements at room temperature, on 39 crystals, but four of the five measured above 30 came out 18 to 110% too high. The inverse capacitance failed its check, and in trials on about 40 stacks a thicker film, a tighter relaxation or an electrode's finer k-mesh moved it by up to 0.8 m²/F, but for one that then fell into another structure.", "errors_from_the_lines_bend_and_any_leak_alone": {"permittivity": 0.01, "inverse_capacitance_m2_per_F": 0.009}, "static_permittivity": 11.5, "inverse_interface_capacitance_m2_per_F": 0.8, "added_oxide_thickness_A": 0.3}, "with_frozen_ions": {"method": "r²SCAN+rVV10, on 5×5 k-points with 0.026 eV of Fermi–Dirac smearing. A charged sheet over the film draws in 3×10¹² electrons per cm², and the values come from a straight line through the potential's change in the film. The ions are frozen.", "program": "Our DFT code (PAW, 500 eV)", "known_error": "The permittivity was 5% too high on average, against 36 measured crystals. This inverse capacitance wasn't compared with measurements. A k-mesh twice as fine moved it by up to 0.3 m²/F on ten electrodes. VASP repeated it within 0.5 on five of the six stacks that had a value in both codes.", "errors_from_the_lines_bend_and_any_leak_alone": {"permittivity": 0.002, "inverse_capacitance_m2_per_F": 0.01}, "electronic_permittivity": 3.77, "inverse_interface_capacitance_m2_per_F": 2.9, "added_oxide_thickness_A": 1.0}, "bulk_crystal": {"method": "The dielectric response of the film's bulk crystal in r²SCAN+rVV10, along the film's normal, at 0 K and in a fixed cell", "program": "our DFT code", "known_error": "Against measurements, the electronic value was 5% too high on average (41 crystals). The static one was a median of 5% off (43), but up to 60% too high where a mode is soft, and over three times too high in rutile.", "pressure_at_this_lattice_GPa": 0.7, "static_permittivity": 11.4, "electronic_permittivity": 3.77}, "structure": {"about": "As relaxed above. The first 60 atoms are the film's.", "cell_in_the_plane_A": [[5.512, 0.0], [1.612, 5.271]], "symbols": "Hf O O O O Si Si O O O O Hf Hf O O O O Si Si O O O O Hf Hf O O O O Si Si O O O O Hf Hf O O O O Si Si O O O O Hf Hf O O O O Si Si O O O O Hf P P P P P P P P", "positions_A": "4.49 3.32 31.16; 3.12 4.76 31.33; 5.47 1.59 31.33; 2.87 2.12 30.86; 6.05 4.47 30.50; 0.26 0.19 30.58; 2.95 2.18 29.28; 4.28 3.17 29.14; 0.40 0.29 28.91; 1.68 2.76 28.47; 3.13 0.80 28.47; 5.80 4.29 28.18; 1.38 1.02 27.11; 5.46 2.53 26.76; 4.02 4.48 26.76; 6.78 5.01 26.51; 2.84 2.10 26.02; 4.14 3.06 25.99; 6.90 5.11 24.88; 1.08 0.80 24.86; 4.27 3.16 24.37; 3.98 0.37 24.10; 1.52 3.70 24.10; 2.53 1.87 23.79; 5.29 3.91 22.68; 2.22 0.13 22.37; 0.78 2.09 22.37; 3.53 2.61 22.08; 6.74 4.99 21.60; 0.92 0.68 21.57; 3.68 2.72 20.47; 4.98 3.68 20.45; 1.06 0.78 19.96; 2.37 3.26 19.67; 3.82 1.31 19.67; 6.44 4.76 19.37; 2.07 1.53 18.26; 6.13 3.02 17.95; 4.69 4.97 17.95; 0.32 0.24 17.67; 3.52 2.60 17.18; 4.82 3.56 17.16; 0.45 0.33 16.06; 1.76 1.30 16.02; 4.95 3.66 15.54; 4.65 0.87 15.28; 2.20 4.19 15.28; 3.22 2.38 14.93; 5.94 4.39 13.87; 2.93 0.65 13.54; 1.48 2.61 13.54; 4.22 3.12 13.18; 0.32 0.24 12.88; 1.65 1.22 12.73; 4.34 3.21 11.53; 5.67 4.19 11.54; 1.73 1.28 11.14; 3.09 3.90 10.79; 4.63 1.82 10.79; 0.08 0.06 10.82; 3.99 2.95 6.00; 3.79 0.75 6.11; 4.54 3.36 8.12; 1.21 3.00 8.24; 0.44 0.32 6.14; 1.83 3.40 6.11; 1.08 0.80 8.24; 3.22 0.27 8.24"}, "run_times": ["structure search with the learned potential PET-MAD and D3 (76 atoms): 288 s on 16 vCPUs (Intel Xeon).", "r²SCAN+rVV10 relaxation of the stack in our DFT code (68 atoms): 111 s on 16 vCPUs (AMD EPYC).", "r²SCAN+rVV10 gating of the stack with frozen ions in our DFT code (68 atoms): 155 s on 16 vCPUs (AMD EPYC).", "r²SCAN+rVV10 gating of the stack with relaxed ions in our DFT code (68 atoms): 579 s on 16 vCPUs (AMD EPYC).", "r²SCAN+rVV10 dielectric response of the bulk crystal in our DFT code (12 atoms): 65 s on 16 vCPUs (AMD EPYC)."]}